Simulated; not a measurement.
{"formula": "Sr2AuIn7", "space_group": "P-4m2", "property": "relaxed structure and formation energy", "method": {"name": "r²SCAN", "program": "dft", "known_error": "On alloys and other crystals with few anions or none in our tests, it missed measured formation enthalpies by 0.05 eV per atom and volumes by 1.5% on average. Its competing phases and elements may have used any of our builds. Put on one zero, their energies agreed within 0.13 meV per atom in nine of ten, but about one magnetic run in fifty ended in another state."}, "notes": ["A learned potential took the relaxation's first steps, and DFT finished it. No distortion of lower symmetry was looked for, except any that an order of spins or orbitals brings, so the crystal may be unstable against one.", "The values with spin–orbit coupling rest on a further run, with no atom moved. All the others leave it out.", "The hull is built from a list of measured and predicted phases of these elements, in the same method. Most of those were relaxed by a learned potential and then loosely by DFT, which in a few left the potential's cell as it was.", "In our tests the cohesive energies of 22 transition metals missed by 0.4 eV per atom on average, and a compound carries its elements' errors in proportion.", "The states at the Fermi level are averaged over about 0.1 eV.", "A label such as In1 counts that element's sites, in the structure's order.", "The formation energy is relative to fcc Sr (ferromagnetic in r²SCAN, unlike the real metal; the moments lower that metal by about 8 meV per Sr atom), fcc Au and tetragonal In."], "values": {"formation_energy_eV_per_atom": -0.448, "energy_above_hull_meV_per_atom": 42, "cohesive_energy_eV_per_atom": 2.83, "band_gap_eV": 0.0, "states_at_fermi_level_per_eV_per_atom": 0.25, "unenhanced_sommerfeld_coefficient_mJ_per_K2_per_mol_of_atoms": 0.6, "density_g_per_cm3": 7.03, "volume_Å3_per_atom": 27.76, "magnetic_order": "none", "formation_energy_with_spin_orbit_eV_per_atom": -0.453, "band_gap_with_spin_orbit_eV": 0.0, "states_at_fermi_level_with_spin_orbit_per_eV_per_atom": 0.25, "dimensions_of_bonding": 3, "is_polar": false, "nearest_neighbours_Å": {"In–In": 2.8, "Au–In": 2.86, "Sr–In": 3.61}, "neighbours": {"Sr": "14 In at 3.61 to 4.02 Å and 2 Au at 3.74 Å", "Au": "8 In (4 at 2.86 and 4 at 3.37 Å) and 4 Sr at 3.74 Å [distorted cuboctahedron]", "In1": "4 In at 2.86 Å, 4 Au at 3.37 Å and 4 Sr at 3.74 Å [distorted cuboctahedron]", "In2 and In3": "8 In (4 at 2.95 and 4 at 3.37 Å) and 4 Sr at 4.02 Å [distorted cuboctahedron]", "In4": "5 In (1 at 2.80 and 4 at 2.95 Å) and 4 Sr at 3.68 Å", "In5": "3 In (1 at 2.80 and 2 at 2.86 Å), 2 Au at 2.86 Å and 4 Sr at 3.61 Å"}, "lowest_mixture_of_other_formulas": [{"formula": "SrIn4", "space_group": "I4/mmm", "share_of_atoms": 0.5, "formation_energy_eV_per_atom": -0.407, "structure_is_from": "the Materials Project"}, {"formula": "SrAuIn3", "space_group": "I4mm", "share_of_atoms": 0.5, "formation_energy_eV_per_atom": -0.565, "structure_is_from": "the Materials Project"}], "energy_above_that_mixture_meV_per_atom": 38}, "structure": {"cell": {"a": 4.759, "c": 12.259}, "sites": [["Sr", "2g", 0, 0.5, 0.2358], ["Au", "1a", 0, 0, 0], ["In", "1b", 0.5, 0.5, 0], ["In", "1c", 0.5, 0.5, 0.5], ["In", "1d", 0, 0, 0.5], ["In", "2g", 0, 0.5, 0.6427], ["In", "2g", 0, 0.5, 0.871]], "relaxed_in": "r²SCAN", "before_relaxation": {"source": "a calculated one from the Alexandria database", "space_group": "P-4m2", "cell": {"a": 4.794, "c": 12.384}, "sites": [["Sr", "2g", 0, 0.5, 0.2358], ["Au", "1a", 0, 0, 0], ["In", "1b", 0.5, 0.5, 0], ["In", "1c", 0.5, 0.5, 0.5], ["In", "1d", 0, 0, 0.5], ["In", "2g", 0, 0.5, 0.643], ["In", "2g", 0, 0.5, 0.8701]]}}, "notes_on_the_results": {"notes": ["The crystal lies 42 meV per atom above another structure of this formula, one built by analogy with a form of Ca₂AuGa₇, in space group P4mm. That structure has a formation energy of −0.490 eV per atom and 27.5 Å³ per atom, and is listed with 10 atoms in its primitive cell. On its own mesh of k-points, that structure's gap is zero in r²SCAN.", "No moments survive from a start with parallel spins."]}, "run_times": {"relaxation_and_ground_state": ["The learned potential PET-MAD, first guess at the structure, which DFT may not use (10 atoms): 15 s on 4 vCPUs (AMD EPYC).", "r²SCAN single point, 4 runs (10 atoms): from 20 s (128 k-points, light settings) to 37 s (324 k-points) on 4 vCPUs (Intel Xeon), summing to 1.8 min.", "r²SCAN relaxation (10 atoms, 128 k-points, 6 steps): 55 s on 4 vCPUs (Intel Xeon).", "r²SCAN single point with band energies (10 atoms, 192 k-points, bands at 104 k-points): 27 s on 16 vCPUs (Intel Xeon).", "r²SCAN single point with density of states (10 atoms, 72 k-points, 576-point k-mesh for the density of states): 34 s on 4 vCPUs (Intel Xeon).", "r²SCAN+SOC single point with density of states (10 atoms, 72 k-points, 576-point k-mesh for the density of states): 44 s on 16 vCPUs (Intel Xeon).", "Together these used 33 vCPU-minutes."]}}